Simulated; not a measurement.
{"formula": "Mg2AgGe2", "space_group": "P4/mbm", "property": "Bader charges", "method": {"name": "r²SCAN, with Bader's analysis of the density", "program": "our DFT code", "known_error": "In our tests on over 100 crystals, our DFT code's and VASP's mean charges of an element differed by 0.01 e in the median, and by about 0.3 e at most, in perchlorates, where our DFT code's match a calculation with all the electrons."}, "notes": ["A Bader charge is not an oxidation state: in a salt it's usually smaller, and in an alloy it also counts how the atoms share the space.", "Our own script averages the atoms' charges, and gives any maximum of the density on a bond between two like atoms of a non-metal or metalloid to those atoms.", "Electrons between the atoms, as in an electride, count as an atom's unless the density has a maximum there."], "values": {"mean_charges_e": {"Mg": 1.59, "Ag": -0.46, "Ge": -1.36}, "mean_basin_volumes_Å3": {"Mg": 6.8, "Ag": 24.5, "Ge": 28.8}}, "structure": {"cell": {"a": 6.913, "c": 4.001}, "sites": [["Mg", "4g", 0.175, 0.675, 0], ["Ag", "2b", 0, 0, 0.5], ["Ge", "4h", 0.3726, 0.8726, 0.5]], "relaxed_in": "r²SCAN", "starting_structure": "a calculated one from the Alexandria database"}, "ground_state": {"method": "r²SCAN", "program": "our DFT code", "energy_above_hull_meV_per_atom": 130, "magnetic_order": "none"}, "run_times": {"this_property": ["Our DFT code, r²SCAN single point with Bader charges (10 atoms, 448 k-points): 31 s on 4 vCPUs (AMD EPYC)."]}}